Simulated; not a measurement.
{"film": "amorphous InGaZnO₄", "defect": "one H in an oxygen vacancy", "series": "Single H atoms in oxygen vacancies in amorphous InGaZnO₄, from site to site", "method": "Plane-wave PAW DFT in our DFT code, at the one k-point (¼, ¼, ¼) and at the film's own fixed lattice. r²SCAN found the structures, with the middle of a smooth cutoff at 330 eV in the searches and then at 540 eV. HSE06, DD-PBE0 and HISS are single points at those structures, at 510 eV. DD-PBE0 has 1/ε∞ = 0.276 of exact exchange, by the film's calculated ε∞, and HISS is a double range-separated hybrid. An even number of electrons was relaxed without spin, and then tested for a lower magnetic state in r²SCAN, but in the hybrids only at saddles with a narrow gap. \"HSE06, relaxed\" is no single point, but has each structure converged again in HSE06. At each charge DFT relaxed starting structures about the site, and for a full shell that stayed there a learned potential proposed more. The lowest form at the site was taken, which needn't be the lowest in the cell. Where hops were searched, it then settled, step by step, into any lower minimum that it reaches with its electrons kept, either over less than 0.2 eV or, if that minimum is no hop away, by a way no higher than its lowest hop. Values are for the settled form unless they say otherwise. Only forms with the H on metal were searched, and a hydroxyl beside trapped electrons may lie lower. Further electrons count as the defect's if a metal within 4.2 Å of the H has a good share of them, so their trap may be a new bond beside it. Some starts at −1 moved metals or an O by 1 to 3 Å to make room for one, and how fast such a form arises is unknown. The learned potential followed up only the first round of those starts, and only where that gave a new or lower form. A formation energy has the Fermi level at the conduction edge, counts O from ½O₂ and H from ½H₂ at rest, and has Kumagai and Oba's correction for a charge's images. A level (q/q′) is the Fermi level at which those charges tie. Levels are counted from the same method's conduction edge in the perfect cell, with its atoms at rest, so a negative one is in the gap and a positive one in the band. That edge is at Γ, from a 2×2×2 mesh. Electrons that spread over more than a quarter of the atoms are the band's, and give no value. Atoms' shares and charges, lengths and harmonic wavenumbers are r²SCAN's. A free energy adds the ideal gas and three modes for each atom that comes or goes, and no other change in the film's vibrations or edges. To see whether the glass itself had relaxed, each full shell's form was undone, with any missing O put back in the best of up to 25 holes. A form one hop away wasn't, and may include such a gain. It's the end of one of the lowest few hops, and others may end lower. In, Ga and Zn count as bonded to O within 2.65, 2.35 and 2.5 Å, and to H within 2.45, 2.2 and 2.25. A bond to O is broken or made if it passes that by 0.15 Å on both sides. Coordinates are in Å from the O, the vacant site, the H or the middle of two H.", "film's_making": "The film is modelled by 8 cubic, periodic and stoichiometric cells of 168 atoms, with no surface and no hydrogen of their own. A learned potential cooled each from a melt, at 10 K/ps from 1,900 to 700 K, at no pressure. r²SCAN relaxed the cells to zero pressure, though a cube keeps a shear stress of about 1 GPa, and aged them: it put a vacancy (neutral, and +2) or a proton at each O, or a hydride beside each metal atom, relaxed, undid that and relaxed again, and kept any form that was over 0.04 eV lower with no O–O or metal–metal bond. A wider search can still find lower ones. A sputtered or ALD film isn't made so, and its structure may differ.", "known_errors": "At 34 sites r²SCAN's search was repeated with twice the effort and another seed. Of their 60 forms, 49 kept their energy within 0.05 eV. Seven came out lower, by up to 0.4 eV (about 30% of r²SCAN's gap), and four higher, by up to 0.75. Forms in five compositions were relaxed again in cells eight times as large, in r²SCAN at the lower cutoff and with no new search. Some bare vacancies then gave their electrons to the band, and fell by 0.4 to 1.5 eV (30% of r²SCAN's gap or more), so the small cell can hold forms that a film wouldn't. They were all three neutral ones whose filled level lay within 0.3 eV of the conduction edge, three of 13 from there to 0.7, and seven of nine at +1 within 0.6, but none of 13 deeper forms. With electrons kept at the defect, 39 levels moved by 0.05 eV (root mean square; 4% of that gap), and 81 formation energies by 0.06, but 20 others, in which more than five atoms move over 0.5 Å, by 0.18 (15%). At the same structures, 16 r²SCAN levels differed in VASP by 0.04 eV, and 40 formation energies by 0.07 (root mean squares; 3 and 5% of the gap). From each method's conduction edge, 29 levels lay on average 0.57 eV higher in r²SCAN than in the RPA with G₀W₀'s edge, and 0.40 higher in HSE06 (19 and 14% of G₀W₀'s gap). DD-PBE0's and HISS's differed from the RPA's by 2 and 5% of it (root mean squares), though their gaps are 17% wider. Those tests were made before starts that rearrange the film were added at −1. With about twice the starts, that form's energy then stayed within 0.05 eV at 11 of 16 sites, fell at two, by up to 0.7 eV (about half of r²SCAN's gap), and rose at three, by up to 0.5. In cells eight times as large, 20 forms with two electrons trapped beside one H were relaxed again too. Five of the nine whose filled level lay over r²SCAN's conduction edge or within 0.3 eV of it gave them to the band, but none of 11 deeper ones. With their electrons kept, their levels moved by 0.05 eV (root mean square; 3% of r²SCAN's gap). ", "lab_check": "We found no measured thermodynamic level or formation energy of this defect in an amorphous film, so those and their trends with composition are unchecked. In crystalline ZnO, r²SCAN makes H on an O site a shallow donor, as is observed. Five of hydrogen's harmonic wavenumbers in crystalline ZnO and In₂O₃ were 5.3% from measured ones in r²SCAN (root mean square, with the stretches' anharmonicity taken out), which just misses our bar of 5%. This defect's two were 8% low and 5% high. HSE06's gap of amorphous InGaZnO₄ is 21% under measured ones, and DD-PBE0's and HISS's are 8 to 9% over.", "cell": {"atoms": "In24 Ga24 Zn24 O96", "side_Å": 12.96, "film's_density_g/cm³": 5.84}, "site": "cell 4, site 92 (In3Zn), an O that was chosen at random, apart from its cell's others", "that_O_in_the_perfect_film": {"its_metals_(and_how_many_O_each_has)": "Zn at 1.91 Å (4 O), In at 2.09 Å (5 O), In at 2.18 Å (6 O), In at 2.27 Å (6 O)", "Bader_charge_e": -1.29, "electron's_potential_energy_over_the_mean_at_O_eV": -0.29, "atoms_within_3.5_Å_xyz": "O 0.00 0.00 0.00; Zn -1.50 0.61 1.02; In 2.04 0.36 -0.28; In -1.16 -0.52 -1.77; In 0.21 -1.96 1.13; O 1.89 -1.88 -0.22; O -2.65 0.64 -0.60; O -1.54 -2.40 -0.25; O -1.61 -1.20 2.11; O 2.13 2.39 -0.62; O 0.10 -1.98 -2.72; O 2.32 0.39 -2.42; O 1.34 -1.31 2.82; O -0.85 0.86 -3.25"}, "cell's_gap_eV": {"r²SCAN": 1.54, "HSE06": 2.65, "DD-PBE0": 3.6, "HISS": 3.55, "HSE06, relaxed": 2.73}, "calculated_static_permittivity_in_the_correction": 13.1, "charges": [{"charge": "+1", "starting_structures": "28", "hydrogen_is": "H on metal", "hydrogen": [{"nearest_O_Å": 2.693, "its_metals": "Zn at 1.66 Å (3 O), In at 2.00 Å (4 O)", "Bader_charge_e": -0.47}], "from_the_chosen_site_Å": 0.5, "film's_change": {"furthest_move": "O by 0.33 Å"}, "atoms_within_3.5_Å_xyz": "H 0.00 0.00 0.00; Zn -1.46 0.11 0.78; In 1.95 -0.05 -0.44; O 1.55 -2.15 -0.47; In -1.38 -1.02 -2.11; O -2.66 0.17 -0.81; In 0.14 -2.61 0.98; O -1.61 -1.65 1.82; O 2.03 1.97 -0.81; O -1.60 -2.72 -0.55; O -2.19 1.16 2.15; O 2.22 -0.04 -2.59; O 1.27 -1.86 2.60", "H's_wavenumbers_cm⁻¹": [1574, 625, 484], "formation_energy_eV": {"r²SCAN": 3.6, "HSE06": 3.66, "DD-PBE0": 4.1, "HISS": 4.33, "HSE06, relaxed": 3.68}, "of_which_the_images'_correction_in_r²SCAN_eV": 0.12, "a_lower_form_one_hop_away": {"hop": "from H on metal to a hydroxyl", "barrier_in_r²SCAN_eV": 1.24, "formation_energy_eV": {"r²SCAN": 3.0, "HSE06": 2.96, "DD-PBE0": 3.43, "HISS": 3.81, "HSE06, relaxed": 2.99}}, "to_add_for_a_free_energy_eV": {"for its O, against 0.2 bar of O₂": {"100 °C": -0.39}, "for its H, against 0.05 bar of H₂": {"100 °C": 0.28, "250 °C": 0.39}, "note": "Those two gases can't be in equilibrium together. In H₂, water sets a far lower potential for O, which wasn't calculated."}}, {"charge": "0", "starting_structures": "8, of which 7 gave electrons to the conduction band", "hydrogen_is": "H on metal", "hydrogen": [{"nearest_O_Å": 2.599, "its_metals": "Zn at 1.72 Å (3 O), In at 1.99 Å (5 O)", "Bader_charge_e": -0.43}], "trapped_electrons": {"of_the_highest_filled_level": "In with 3 O has 26% (and gains 0.55 e)"}, "from_the_chosen_site_Å": 0.32, "film's_change": {"furthest_move": "In by 2.14 Å", "move_over_0.5_Å": "2 In, 1 Ga, 1 O and 1 Zn", "bonds_broken": "3 In–O, 1 Ga–O and 1 Zn–O", "bonds_made": "1 In–O, 1 Ga–O and 1 Zn–O"}, "trapped_electrons'_Kohn–Sham_level_eV": {"r²SCAN": -0.24, "HSE06": -0.82, "DD-PBE0": -1.67, "HISS": -1.34, "HSE06, relaxed": -0.9}, "formation_energy_eV": {"r²SCAN": 6.01, "HSE06": 5.9, "DD-PBE0": 6.01, "HISS": 6.53, "HSE06, relaxed": 5.89}}, {"charge": "−1", "starting_structures": "74, of which 42 gave electrons to the conduction band, 4 went to another place or bonding and 3 trapped their charge elsewhere in the film", "hydrogen_is": "H on metal", "hydrogen": [{"nearest_O_Å": 2.797, "its_metals": "Zn at 1.68 Å (3 O), In at 1.99 Å (4 O)", "Bader_charge_e": -0.45}], "trapped_electrons": {"of_the_highest_filled_level": "In with 4 O has 24% (and gains 0.81 e), In with 4 O has 7% (and gains 0.31 e)", "closest_of_those_metals": "In–In at 3.11 Å, against 3.63 in the perfect film"}, "from_the_chosen_site_Å": 1.67, "film's_change": {"furthest_move": "O by 0.66 Å", "move_over_0.5_Å": "1 O", "bonds_broken": "1 In–O"}, "atoms_within_3.5_Å_xyz": "H 0.00 0.00 0.00; Zn -1.60 -0.45 -0.28; In 1.23 -0.56 -1.46; Zn -1.17 2.01 1.42; O -2.50 0.55 1.12; O 1.68 1.40 -1.91; O 0.41 1.58 2.43; O -1.88 -2.24 0.65; O 3.00 -0.50 0.04; O 0.98 -2.49 1.54; O -0.52 3.19 0.04; In -0.12 -3.28 -0.11; O -2.96 -0.32 -1.75", "H's_wavenumbers_cm⁻¹": [1284, 968, 485], "trapped_electrons'_Kohn–Sham_level_eV": {"r²SCAN": 0.05, "HSE06": -0.44, "DD-PBE0": -1.25, "HISS": -0.85, "HSE06, relaxed": -0.62}, "formation_energy_eV": {"r²SCAN": 4.9, "HSE06": 4.53, "DD-PBE0": 4.22, "HISS": 4.71, "HSE06, relaxed": 4.48}, "of_which_the_images'_correction_in_r²SCAN_eV": 0.08, "to_add_for_a_free_energy_eV": {"for its O, against 0.2 bar of O₂": {"100 °C": -0.39}, "for its H, against 0.05 bar of H₂": {"100 °C": 0.28}, "note": "Those two gases can't be in equilibrium together. In H₂, water sets a far lower potential for O, which wasn't calculated."}}], "level_(+1/−1)_from_the_conduction_edge_eV": {"r²SCAN": 0.65, "HSE06": 0.44, "DD-PBE0": 0.06, "HISS": 0.19, "HSE06, relaxed": 0.4}, "that_level_with_the_lower_forms_one_hop_away_eV": {"r²SCAN": 0.95, "HSE06": 0.79, "DD-PBE0": 0.39, "HISS": 0.45, "HSE06, relaxed": 0.74}, "stable_charge_at_the_conduction_edge,_before_any_hop": {"r²SCAN": "+1", "HSE06": "+1", "DD-PBE0": "+1", "HISS": "+1", "HSE06, relaxed": "+1"}, "those_methods_agree_on_it": true, "formation_energy_of_this_site's_vacancy_with_no_H,_before_any_settling_elsewhere,_by_charge_eV": {"+2": {"r²SCAN": 4.52, "HSE06": 4.77, "DD-PBE0": 5.63, "HISS": 5.89, "HSE06, relaxed": 4.8}, "0": {"r²SCAN": 3.69, "HSE06": 3.43, "DD-PBE0": 3.5, "HISS": 3.9, "HSE06, relaxed": 3.43}}, "energy_of_filling_it_from_H₂,_for_each_H,_with_electrons_at_the_conduction_edge_eV": {"from charge 0 to +1": {"r²SCAN": -0.08, "HSE06": 0.23, "DD-PBE0": 0.6, "HISS": 0.43, "HSE06, relaxed": 0.25}, "from charge +2 to +1": {"r²SCAN": -0.91, "HSE06": -1.11, "DD-PBE0": -1.52, "HISS": -1.56, "HSE06, relaxed": -1.12}}, "notes": ["At charge 0, in r²SCAN, the highest filled level lies over the conduction edge or within 0.6 eV of it, so in a larger cell the band may take its electrons.", "At charge 0, the form given is a separate and much higher structure, and not the lowest charge's form with one electron fewer, so no level is taken from it.", "At charge −1, in r²SCAN, the highest filled level lies over the conduction edge or within 0.3 eV of it, so in a larger cell the band may take its electrons.", "At charge −1, a start in which the vacancy or its H went to another place or bonding lay 0.3 eV lower in the search."], "note_on_the_runs": "A run of rough relaxations has up to four, with the time of all and the steps of the longest.", "run_times": ["rough r²SCAN relaxations of a search, in our DFT code, 32 runs (168 atoms): 55 to 3,335 s each on 4 vCPUs (AMD EPYC, Intel Xeon).", "relaxations with a learned potential, and not DFT, 2 runs (168 atoms): 6 to 7 s each on one shared H100.", "rough r²SCAN relaxations of a search, in our DFT code, 8 runs (168 atoms): 46 to 302 s each on 8 vCPUs (AMD EPYC, Intel Xeon).", "r²SCAN relaxation and single point, in our DFT code, 3 runs (168 atoms): 226 to 498 s each on 8 vCPUs (AMD EPYC).", "single points in HSE06, DD-PBE0, HISS, with the search for lower states, in our DFT code, 2 runs (168 atoms): 41 to 51 s each on one H200.", "HSE06 relaxation and single point, in our DFT code, 2 runs (168 atoms): 23 to 25 s each on one H200.", "r²SCAN force constants by finite differences, in our DFT code, 3 runs (168 atoms): 214 to 439 s each on 8 vCPUs (AMD EPYC, Intel Xeon).", "single points in HSE06, DD-PBE0, HISS, with the search for lower states, in our DFT code, 2 runs (168 atoms): 40 to 99 s each on one H100.", "HSE06 relaxation and single point, in our DFT code, 2 runs (168 atoms): 23 to 50 s each on one H100.", "the molecule O₂ in each method, in our DFT code (2 atoms): 231 s on 8 vCPUs (AMD EPYC).", "the molecule H₂ in each method, in our DFT code (2 atoms): 114 s on 8 vCPUs (AMD EPYC).", "r²SCAN relaxation and single point, in our DFT code (168 atoms): 13 s on one H200.", "single points in r²SCAN, HSE06, DD-PBE0, HISS, with the search for lower states, in our DFT code (168 atoms): 118 s on one H200.", "single points in HSE06, with the search for lower states, in our DFT code (168 atoms): 38 s on one H200."]}